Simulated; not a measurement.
{"formula": "Ba3Zn2Sb4", "space_group": "C2/m", "property": "plasma frequency and Fermi velocity", "method": {"name": "r²SCAN+rVV10", "program": "The DFT code and BoltzTraP2 26.3.1", "known_error": "In our tests on 28 metals, its plasma frequencies missed the measured ones by 13% in the median and were mostly too high, most of all in the magnets Fe and FeSn, at 1.7 and 2.6 times the measured."}, "notes": ["BoltzTraP2 interpolated the bands from 13208 irreducible k-points. The sums over the Fermi surface are at 300 K, without spin–orbit coupling. The plasma frequency is Drude's, unscreened. All electrons are taken to have one mean free path λ, which isn't calculated. Correlations that make electrons heavier are left out."], "caution": "Some of these results are doubtful; see the notes after them.", "structure": {"cell": {"a": 17.785, "b": 4.752, "c": 7.654, "beta": 113.07}, "sites": [["Ba", "2a", 0, 0, 0], ["Ba", "4i", 0.1446, 0, 0.5957], ["Zn", "4i", 0.3314, 0, 0.0394], ["Sb", "4i", 0.2062, 0, 0.1688], ["Sb", "4i", 0.4914, 0, 0.3095]], "relaxed_in": "r²SCAN+rVV10", "starting_structure": "a calculated one, made by putting other elements into a structure from the Materials Project or the Crystallography Open Database and relaxing it with the learned potential PET-OMat"}, "values": {"plasma_frequency_eV": 1.16, "rms_fermi_velocity_1e5_m_per_s": 4.07, "resistivity_times_mean_free_path_1e-16_ohm_m2": 157, "lowest_plasma_frequency_eV": 0.27, "highest_plasma_frequency_eV": 1.47, "resistivity_times_mean_free_path_along_best_axis_1e-16_ohm_m2": 101, "resistivity_times_mean_free_path_along_worst_axis_1e-16_ohm_m2": null}, "ground_state": {"method": "r²SCAN+rVV10", "program": "dft", "energy_above_hull_meV_per_atom": 10, "magnetic_order": "none"}, "notes_on_the_results": {"notes": ["The plasma frequency is 1.47 eV along c, 1.34 along b and 0.27 normal to the bc plane, with a root mean square of 1.16. On their own k-mesh, these sums have 0.10 states per eV and atom at the Fermi level.", "The resistivity times λ is 101 × 10⁻¹⁶ Ω m² along c, 114 along b and 2500 normal to the bc plane, with a harmonic mean of 157. A product of over 999 isn't given as a value, since it is only rough, and the k-mesh's noise can make it far too low.", "These figures aren't quite converged: between the two densest k-meshes that were used, the lowest, the middle and the highest plasma frequency differ by 0.01, 0.04 and 0.07 eV, and their root mean square by 4%.", "In this method it has few carriers, whose number rests on a slight overlap of the bands, so these figures are only rough.", "The remaining notes are on the crystal's structure and ground state.", "The ground state's bands, in r²SCAN+rVV10, touch or overlap only slightly, and that functional can close a real gap."]}, "run_times": {"this_property": ["r²SCAN+rVV10 single point with band energies, 16 runs (9 atoms, 160 k-points): from 13 s (bands at 72 k-points) to 78 s (bands at 2,641 k-points) on 16 vCPUs (AMD EPYC), summing to 11 min.", "BoltzTraP2, band interpolation and Boltzmann transport, 4 runs (9 atoms, 3 bands): from 2 s (72 irreducible k-points) to 12 s (1,566 irreducible k-points) on 4 vCPUs (AMD EPYC), summing to 19 s.", "BoltzTraP2, band interpolation and Boltzmann transport, 2 runs (9 atoms, 3 bands): 39 s (4,324 irreducible k-points) and 6.8 min (13,208 irreducible k-points) on 32 vCPUs (Intel Xeon).", "Together these used 7.0 vCPU-hours."]}}